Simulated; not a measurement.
{"formula": "C6H4Cl2CuN2S", "space_group": "P2_1/m", "property": "band gap", "method": {"name": "HSE06, without phonons or spin–orbit coupling", "program": "dft", "known_error": "In our tests on 44 magnetic insulators of 3d metals, HSE06 missed the measured gap, mostly an edge of absorption, by 0.7 eV on average, and was usually too wide."}, "notes": ["Coordinates of k are in the reciprocal axes of the conventional cell.", "The remaining notes are on the crystal's structure and ground state.", "r²SCAN binds monovalent Cu in halides too weakly against divalent Cu and the metal, by 0.3 to 0.5 eV for each Cu atom in our tests against measurement. So it makes the real CuCl, CuBr and CuI unstable, and halides with less Cu too stable.", "r²SCAN+rVV10 can choose the wrong magnetic order, or give one to a crystal that really has none."], "structure": {"cell": {"a": 3.681, "b": 12.391, "c": 8.694, "beta": 98.87}, "sites": [["Cu", "2a", 0, 0, 0], ["C", "4f", 0.0033, 0.1342, 0.6321], ["C", "4f", 0.0316, 0.692, 0.2315], ["C", "4f", 0.0471, 0.1928, 0.5026], ["N", "4f", 0.0638, 0.6516, 0.0898], ["H", "4f", -0.0015, 0.0471, 0.6329], ["H", "4f", 0.083, 0.1511, 0.3965], ["S", "2e", 0.9037, 0.25, 0.0304], ["Cl", "4f", 0.4642, 0.0607, 0.1831]], "relaxed_in": "r²SCAN+rVV10", "starting_structure": "a measured one from the Crystallography Open Database"}, "values": {"band_gap_eV": 2.5, "gap_type": "indirect", "valence_top_at": "zone-boundary point k = (0, 0, 0.5)", "conduction_bottom_at": "zone-boundary point k = (0.5, 0, −0.5)", "least_direct_gap_eV": 2.71, "least_direct_gap_at": "Γ", "sizes_of_the_largest_moments_within_atomic_spheres_μB": {"Cu": 0.7}}, "ground_state": {"method": "r²SCAN+rVV10", "program": "dft", "energy_above_hull_meV_per_atom": 264, "band_gap_eV": 1.22, "magnetic_order": "antiferromagnetic"}, "run_times": {"this_property": ["HSE06 single point with band energies (32 atoms, 20 k-points, bands at 7 k-points, spin-polarised): 79 s on 16 vCPUs (AMD EPYC)."]}}